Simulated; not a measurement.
{"formula": "AgZn2GaS4", "space_group": "I-42m", "property": "band gap", "method": {"name": "HSE06, without phonons or spin–orbit coupling, but for the values that name the coupling", "program": "dft", "known_error": "In our tests on 80 compounds of Cu or Ag, HSE06 missed the measured gap by 0.35 eV on average, and was usually too narrow."}, "structure": {"cell": {"a": 5.553, "c": 10.636}, "sites": [["Ag", "2a", 0, 0, 0], ["Zn", "4d", 0, 0.5, 0.25], ["Ga", "2b", 0, 0, 0.5], ["S", "8i", 0.2313, 0.2313, 0.3702]], "relaxed_in": "r²SCAN", "starting_structure": "a calculated one, made by putting other elements into a structure from the Materials Project or the Crystallography Open Database and relaxing it with the learned potential PET-OMat"}, "values": {"band_gap_eV": 2.72, "gap_type": "direct", "valence_top_at": "Γ", "conduction_bottom_at": "Γ", "least_direct_gap_eV": 2.72, "band_gap_with_spin_orbit_eV": 2.71}, "ground_state": {"method": "r²SCAN", "program": "dft", "energy_above_hull_meV_per_atom": 10, "band_gap_eV": 2.04, "magnetic_order": "none"}, "notes_on_the_results": {"notes": ["The gap with spin–orbit coupling is HSE06's, less the 0.01 eV that the coupling takes from the gap in r²SCAN on this structure."]}, "run_times": {"this_property": ["HSE06 single point (8 atoms, 75 k-points): 12 s on 16 vCPUs (AMD EPYC).", "r²SCAN+SOC single point with band energies (8 atoms, 75 k-points, with a search for the band edges): 33 s on 16 vCPUs (AMD EPYC).", "Together these used 12 vCPU-minutes.", "Of these, the runs added for a study of the band edges with spin–orbit coupling used 8.8 vCPU-minutes."]}}